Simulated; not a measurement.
{"formula": "C24H31KN4O16", "space_group": "P-1", "property": "orbital make-up of the electronic states", "method": {"name": "r²SCAN+rVV10, with Löwdin's projections of the states", "program": "our DFT code", "known_error": "In our tests on 61 crystals, our DFT code and VASP agreed within 0.05 eV on a centre and 1 point on a share nine times in ten, but another choice of orbitals often changes a share by 10 to 60% of itself, and typically moves a centre by 0.1 eV, or by 0.3 for an early metal's d and 0.7 for a metal's p."}, "notes": ["Our DFT code projects the states on free atoms' orbitals, made orthogonal by Löwdin's method, and our own script averages over energy, so counts and shares are approximate.", "A shell's centre is the mean energy of the middle 80% of its filled states, over all its element's atoms, and its marks are the means around their 10% and 90% points. Its count includes its share of the bonds, so a formally empty shell has one too.", "What a shell has below the lowest energy that is counted, as in the 2s bands of N, O and F, is left out, so its count can be short.", "Energies are from the valence-band top, and states are counted down to −12 eV, or −17 for K 3p. A shell may have gaps between its marks, so its centre is a mean and needn't be a level. Weight in a distant band can pull a mark far out, and the centre too.", "The shares of the highest filled and the lowest empty state are means over any states that are degenerate with them. Those within 0.3 eV can differ, since a flatter band nearby can outweigh that state.", "The rest of the states lies in shells that aren't named, such as most elements' outer s, or in no orbital, as between the atoms. Most metals' empty p shells aren't projected on, so their neighbours' counts and shares take in part of that weight.", "The remaining notes are on the crystal's structure and ground state.", "The gap in r²SCAN+rVV10 is typically 20 to 30% too narrow, by our tests."], "structure": {"cell": {"a": 7.216, "b": 10.307, "c": 10.088, "alpha": 82.68, "beta": 71.61, "gamma": 85.05}, "sites": [["K", "1a", 0, 0, 0], ["C", "2i", 0.0394, 0.2919, 0.6156], ["C", "2i", 0.052, 0.1875, 0.5319], ["C", "2i", 0.1436, 0.722, 0.8007], ["C", "2i", 0.1476, 0.4021, 0.5646], ["C", "2i", 0.1648, 0.3141, 0.0311], ["C", "2i", 0.1796, 0.2053, 0.3915], ["C", "2i", 0.2612, 0.8274, 0.7008], ["C", "2i", 0.2767, 0.41, 0.4299], ["C", "2i", 0.2921, 0.312, 0.3424], ["C", "2i", 0.3527, 0.2433, 0.9579], ["C", "2i", 0.4227, 0.0187, 0.691], ["C", "2i", 0.4827, 0.1041, 0.7785], ["O", "2i", 0.0361, 0.2198, 0.1201], ["O", "2i", 0.0473, 0.9159, 0.4215], ["O", "2i", 0.1266, 0.8197, 0.1732], ["O", "2i", 0.1483, 0.6078, 0.1922], ["O", "2i", 0.311, 0.1606, 0.8695], ["O", "2i", 0.3279, 0.9091, 0.7782], ["O", "2i", 0.3628, 0.6147, 0.4489], ["O", "2i", 0.4595, 0.4883, 0.7265], ["N", "2i", 0.0869, 0.7127, 0.2408], ["N", "2i", 0.4006, 0.5188, 0.3809], ["H", "1b", 0, 0, 0.5], ["H", "2i", 0.0994, 0.3666, 0.9536], ["H", "2i", 0.1161, 0.6487, 0.74], ["H", "2i", 0.1365, 0.4779, 0.6317], ["H", "2i", 0.1919, 0.3865, 0.093], ["H", "2i", 0.1861, 0.1311, 0.323], ["H", "2i", 0.1699, 0.8862, 0.6445], ["H", "2i", 0.2233, 0.6727, 0.8709], ["H", "2i", 0.3228, 0.0751, 0.64], ["H", "2i", 0.3931, 0.3217, 0.2369], ["H", "2i", 0.3852, 0.7831, 0.6228], ["H", "2i", 0.4142, 0.1844, 0.0345], ["H", "2i", 0.4593, 0.3145, 0.8956], ["H", "2i", 0.4269, 0.819, 0.2907], ["H", "2i", 0.4301, 0.9533, 0.1607], ["H", "2i", 0.4476, 0.0137, 0.3914]], "relaxed_in": "r²SCAN+rVV10", "starting_structure": "a measured one from the Crystallography Open Database"}, "values": {"filled_shells": {"K 3p": {"electrons_per_atom": 6.0, "centre_eV": -11.27, "lower_mark_eV": -11.4, "upper_mark_eV": -10.8}, "C 2p": {"electrons_per_atom": 2.7, "centre_eV": -5.07, "lower_mark_eV": -8.9, "upper_mark_eV": -1.5}, "O 2p": {"electrons_per_atom": 4.4, "centre_eV": -3.54, "lower_mark_eV": -8.3, "upper_mark_eV": -0.6}, "N 2p": {"electrons_per_atom": 1.9, "centre_eV": -7.86, "lower_mark_eV": -8.7, "upper_mark_eV": -6.5}, "H 1s": {"electrons_per_atom": 0.7, "centre_eV": -5.16, "lower_mark_eV": -9.7, "upper_mark_eV": -1.2}}, "shares_within_0.3_eV_of_the_valence_band_top_percent": {"O 2p": 56, "C 2p": 34, "H 1s": 9, "the rest": 2}, "shares_within_0.3_eV_of_the_conduction_band_bottom_percent": {"O 2p": 45, "N 2p": 27, "C 2p": 24, "the rest": 3}, "shares_of_the_highest_filled_state_percent": {"C 2p": 54, "O 2p": 43, "H 1s": 2, "the rest": 1}, "shares_of_the_lowest_empty_state_percent": {"O 2p": 46, "N 2p": 30, "C 2p": 21, "the rest": 3}}, "ground_state": {"method": "r²SCAN+rVV10", "program": "our DFT code", "energy_above_hull_meV_per_atom": 407, "magnetic_order": "none"}, "notes_on_the_results": {"notes": ["The highest energy at which K 3p holds most of the states is −11.17 eV, and the next band begins 0.45 eV above that.", "The remaining notes are on the crystal's structure and ground state.", "Its volume ends 8% smaller than in the measured structure from which it began. The calculation leaves out thermal and zero-point expansion."]}, "run_times": {"this_property": ["Our DFT code, r²SCAN+rVV10 single point with density of states (76 atoms, 36 k-points, 288-point k-mesh for the density of states): 3.1 min on 16 vCPUs (AMD EPYC)."]}}